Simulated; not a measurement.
{"formula": "Tl3Ac2ScSe6", "space_group": "C2/m", "property": "relaxed structure and formation energy", "method": {"name": "r²SCAN+rVV10", "program": "our DFT code", "known_error": "On compounds with a large volume per atom in our tests, it missed measured formation enthalpies by 0.06 eV per atom and volumes by 1.7% on average."}, "notes": ["A learned potential took the relaxation's first steps, and DFT finished it. No distortion of lower symmetry was looked for, except any that an order of spins or orbitals brings, so the crystal may be unstable against one.", "The values with spin–orbit coupling rest on a further run, with no atom moved. All the others leave it out. In our tests on six compounds, our DFT code and VASP differed by 0.01 eV per atom on average in the coupling's effect on the formation energy.", "The hull is built from a list of measured and predicted phases of these elements, in the same method. Most of those were relaxed by a learned potential and then loosely by DFT, which in a few left the potential's cell as it was.", "In our tests the cohesive energies of 22 transition metals missed by 0.4 eV per atom on average, and a compound carries its elements' errors in proportion.", "Without spin–orbit coupling, which lowers free atoms of Tl, Pb, Bi and Po, the cohesive energy is too high.", "A label such as Tl1 counts that element's sites, in the structure's order.", "The formation energy is relative to hcp Tl, hcp Sc (ferromagnetic in r²SCAN+rVV10, unlike the real metal; the moments lower that metal by about 40 meV per Sc atom), fcc Ac and trigonal Se.", "Our list of phases has no other structure of this formula, so none was compared.", "Actinium has no stable isotope, so this crystal is radioactive.", "The gap in r²SCAN+rVV10 is typically 20 to 30% too narrow, by our tests."], "values": {"formation_energy_eV_per_atom": -1.548, "energy_above_hull_meV_per_atom": 51, "cohesive_energy_eV_per_atom": 4.48, "band_gap_eV": 1.49, "gap_is_direct": false, "least_direct_gap_eV": 1.85, "density_g_per_cm3": 7.07, "volume_Å3_per_atom": 31.02, "magnetic_order": "none", "formation_energy_with_spin_orbit_eV_per_atom": -1.51, "band_gap_with_spin_orbit_eV": 1.44, "least_direct_gap_with_spin_orbit_eV": 1.71, "dimensions_of_bonding": 3, "is_polar": false, "nearest_neighbours_Å": {"Sc–Se": 2.76, "Ac–Se": 3.08, "Tl–Se": 3.24}, "neighbours": {"Tl1": "6 Se (4 at 3.26 and 2 at 3.47 Å) [TlSe₆ octahedron, angles 74 to 106°]", "Tl2": "6 Se (2 at 3.24, 2 at 3.26 and 2 at 3.50 Å) [TlSe₆ octahedron, angles 75 to 101°]", "Sc": "6 Se (4 at 2.76 and 2 at 2.82 Å) [ScSe₆ octahedron]", "Ac": "6 Se (4 at 3.08 and 2 at 3.11 Å) [AcSe₆ octahedron, angles 79 to 96°]", "Se1": "1 Sc at 2.82 Å, 2 Ac at 3.11 Å and 3 Tl (2 at 3.24 and 1 at 3.47 Å)", "Se2": "1 Sc at 2.76 Å, 2 Ac at 3.08 Å and 3 Tl (2 at 3.26 and 1 at 3.50 Å)"}, "lowest_mixture_of_other_formulas": [{"formula": "TlAc5Se8", "space_group": "I-4", "share_of_atoms": 0.467, "formation_energy_eV_per_atom": -2.203, "structure_is_by_analogy": true}, {"formula": "TlScSe2", "space_group": "R-3m", "share_of_atoms": 0.333, "formation_energy_eV_per_atom": -1.457, "structure_is_from": "the Materials Project"}, {"formula": "Tl2Se", "space_group": "P3", "share_of_atoms": 0.2, "formation_energy_eV_per_atom": -0.424, "structure_is_by_analogy": true}], "energy_above_that_mixture_meV_per_atom": 51}, "structure": {"cell": {"a": 7.551, "b": 13.001, "c": 7.982, "beta": 108.17}, "sites": [["Tl", "2a", 0, 0, 0], ["Tl", "4g", 0, 0.3297, 0], ["Sc", "2d", 0, 0.5, 0.5], ["Ac", "4h", 0, 0.1662, 0.5], ["Se", "4i", 0.2703, 0, 0.7189], ["Se", "8j", 0.22, 0.3498, 0.7088]], "relaxed_in": "r²SCAN+rVV10", "before_relaxation": {"source": "a calculated one from the Alexandria database", "space_group": "C2/m", "cell": {"a": 7.614, "b": 13.129, "c": 8.103, "beta": 108.13}, "sites": [["Tl", "2a", 0, 0, 0], ["Tl", "4g", 0, 0.3322, 0], ["Sc", "2d", 0, 0.5, 0.5], ["Ac", "4h", 0, 0.1666, 0.5], ["Se", "4i", 0.2679, 0, 0.7141], ["Se", "8j", 0.2199, 0.3493, 0.7063]]}}, "notes_on_the_results": {"notes": ["Through its 6 Se, each Tl shares edges with 6 Tl, 2 Sc and 4 Ac, and corners with 2 Sc and 4 Ac. Through its 6 Se, Sc shares edges with 6 Tl and 6 Ac, and corners with 6 Tl. Through its 6 Se, Ac shares edges with 6 Tl, 3 Sc and 3 Ac, and corners with 6 Tl.", "No moments survive from a start with parallel spins.", "The band gap is indirect, from the zone-boundary point k = (0, 0, 0.5) to a point near k = (0.65, 0, −0.42). The least direct gap lies at the zone-boundary point k = (0, 0, 0.5). Here k is in the reciprocal axes of the conventional cell."]}, "run_times": {"relaxation_and_ground_state": ["The learned potential PET-MAD, first guess at the structure, which DFT may not use (12 atoms): 8 s on 4 vCPUs (AMD EPYC).", "Our DFT code, r²SCAN+rVV10 single point, 2 runs (12 atoms, 3×3×3 k-mesh): 32 s and 1.8 min (spin-polarised) on 4 vCPUs (Intel Xeon).", "Our DFT code, r²SCAN+rVV10 relaxation, 2 runs (12 atoms): 55 s (96 k-points, 2 steps) and 2.1 min (3×3×3 k-mesh, 10 steps) on 16 vCPUs (Intel Xeon).", "Our DFT code, r²SCAN+rVV10 single point with band energies, 2 runs (12 atoms, 3×3×3 k-mesh): 20 s (bands at 26 k-points) and 26 s (bands at 70 k-points) on 16 vCPUs (Intel Xeon).", "Our DFT code, r²SCAN+rVV10 single point with band energies (12 atoms, 3×3×3 k-mesh, bands at 22 k-points): 62 s on 4 vCPUs (Intel Xeon).", "Our DFT code, r²SCAN+rVV10+SOC single point with band energies (12 atoms, 3×3×3 k-mesh, bands at 10 k-points): 92 s on 16 vCPUs (Intel Xeon).", "Together these used 98 vCPU-minutes."]}}